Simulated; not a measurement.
{"material": "amorphous SiO₂/largely crystalline HfO₂ with an oxide layer of 50% In and 50% Nd", "family": "dipole layers between amorphous silica and largely crystalline hafnia", "design": {"dopant": "Nd", "codopant": "In", "share": 50}, "added_cations_1e14_per_cm2": {"In": 3.63, "Nd": 3.63}, "method": "Learned potentials made this structure. NEP89 quenched the two films, and PET-MAD relaxed them, and then, with every mass set to 25 u, melted the middle of the stack at 5000 K, held it at 3200 K for 4.5 ps, cooled it to 1400 K in 9 ps and then to 100 K, and relaxed it. r²SCAN in our DFT code at 500 eV (PAW, Γ point, dipole correction) then relaxed it for up to 12 steps, towards 0.12 eV/Å. Atoms tagged 0 stayed where the potentials put them, and those tagged 2 moved as one body. The undoped stacks' and crystalline oxides' values were calculated beforehand in our DFT code, with the same PAW files. A threshold shift is the vacuum step of a blank, which is the same stack with a layer of HfO₂, less this stack's. The learned potential is poor for open 4f shells, so it melted La in place of Nd, and only the DFT relaxation tells the two apart. There Nd is trivalent, with its 4f electrons held in the core, so their levels are left out of the gap.", "check_against_measurements": "This method missed its check: for six elements, differences between mean shifts were 0.32 V off, where 0.25 was allowed and predicting no change gives 0.44. That supports a large change's direction, and not its size. The other quantities are unchecked. No measured shift was compared for In. No measured shift was compared for Nd.", "limits": "There is no silicon channel, gate metal or fixed charge, and the layer was put at the interface by hand. The potentials have no explicit long-range electrostatics. PET-MAD's energies favour large dipoles more than r²SCAN's do, so it probably exaggerates differences between layers. The slab's free faces can set its gap. The melt's height is fixed by an assumed volume for each oxide, which the added thickness mostly repeats.", "note": "This is one small glass. Its step scatters from glass to glass by 0.6 to 1.2 V, depending on the layer, so only the mean of many is a prediction. A state's shares are as our DFT code divides it among the atoms, and another division would give other shares.", "caution": "Some of these results are doubtful; see the notes after them.", "zero_of_the_shifts": "The blank only adds HfO₂ to HfO₂, which should shift nothing, yet its vacuum step lies 0.26 ± 0.05 V from that of the stack with no layer, for an unknown cause. So the zero of these shifts is unsure by about that much, and those from the blank were mostly more negative than the measured ones.", "threshold_shift_of_all_cells_V": {"mean": -0.443, "standard_error": 0.072, "cells": 127, "mean_from_the_stack_with_no_layer": -0.181}, "r2SCAN": {"vacuum_step_hafnia_less_silica_eV": -1.683, "slab_gap_eV": 3.833, "highest_filled_state_shares": {"O": 0.96, "Si": 0.01, "Hf": 0.01, "Nd": 0.01, "In": 0.01}, "lowest_empty_state_shares": {"O": 0.56, "Si": 0.02, "Hf": 0.13, "Nd": 0.04, "In": 0.25}, "threshold_shift_V": 0.394, "largest_force_left_eV_per_angstrom": 0.075, "dopants": {"In": {"effective_coordination_number": 4.79, "oxygen_bond_angstrom": 2.139, "share_of_its_oxygens_on_Si": 0.47, "share_of_its_oxygens_on_Hf": 0.47}, "Nd": {"effective_coordination_number": 6.06, "oxygen_bond_angstrom": 2.427, "share_of_its_oxygens_on_Si": 0.43, "share_of_its_oxygens_on_Hf": 0.52}}, "Si_O_Si_bridges": 42, "oxygens_on_one_Si": 12, "O_O_bonds": 0}, "structure_from_the_learned_potentials": {"cell_angstrom": [10.5, 10.5, 29.0], "elements": "O O O Si O Si Si Si Si O O O Si O O Si O O Si O Si O O Si O Si O Si O Si O O O O O Si O O Si O Si O O O O O O Si O O O O O O O Si O Si Si Si Si O Si O O O O O Si O O O O Hf O Hf Hf O O O O O O O O O Hf Hf O O O Hf O Hf O O O O Hf O Hf O O O Hf O Hf Hf O O O O Hf Hf Hf O Hf Hf O Hf O O O Hf Hf Hf O O O Hf O Hf O O O O O O O O Hf O O O O Nd Nd O O O O Nd O In O O In In O O O Nd In O", "tags": "10100111100101111100001100001000111111010101001000010001111010110101010022122122122221112121112222212211211121221221111211112212122111212111122211111111111111111111", "positions_angstrom": [[3.069, 5.613, 10.135], [8.64, 5.703, 7.663], [4.385, 9.673, 8.076], [5.654, 4.928, 6.853], [6.681, 10.021, 8.962], [5.33, 0.333, 8.738], [8.282, 4.344, 11.45], [3.853, 6.777, 11.015], [1.769, 4.913, 9.404], [6.353, 4.644, 8.299], [8.553, 8.902, 7.544], [1.162, 2.453, 12.584], [1.719, 0.686, 8.644], [10.03, 10.2, 12.484], [4.885, 2.811, 15.754], [9.13, 0.467, 11.4], [4.6, 0.741, 10.149], [7.089, 2.776, 13.978], [2.967, 1.622, 6.074], [2.766, 3.223, 5.763], [8.082, 9.222, 9.042], [2.188, 3.916, 8.132], [7.654, 7.837, 9.858], [0.748, 2.519, 11.018], [8.873, 7.211, 5.515], [7.969, 4.474, 8.509], [9.904, 9.843, 5.503], [2.728, 4.519, 6.717], [7.839, 5.909, 11.694], [0.227, 0.651, 6.044], [0.451, 7.987, 6.885], [4.494, 1.259, 5.581], [6.979, 3.381, 11.509], [9.046, 10.068, 10.025], [8.699, 4.405, 9.911], [3.28, 8.815, 8.89], [1.567, 1.633, 9.937], [5.496, 6.581, 11.071], [8.563, 2.838, 6.121], [3.022, 0.299, 12.517], [8.208, 5.837, 6.092], [7.649, 0.87, 12.027], [2.876, 1.287, 7.669], [5.15, 1.733, 12.504], [8.455, 3.114, 7.735], [5.592, 3.574, 5.987], [5.36, 9.657, 12.083], [9.53, 8.482, 6.331], [0.432, 0.506, 7.66], [6.58, 5.996, 6.044], [1.726, 0.815, 5.382], [2.026, 9.749, 9.248], [4.114, 5.325, 6.978], [0.811, 6.047, 8.671], [7.326, 1.817, 5.706], [6.987, 7.201, 11.18], [7.698, 2.966, 17.827], [4.425, 0.428, 11.748], [6.205, 9.106, 13.332], [1.43, 6.865, 7.419], [6.747, 2.141, 12.542], [1.761, 5.754, 6.268], [5.124, 4.419, 15.736], [0.926, 4.053, 10.479], [8.563, 4.352, 5.436], [3.196, 6.928, 12.451], [5.712, 1.647, 7.82], [3.801, 8.218, 10.268], [5.797, 2.002, 6.249], [7.248, 8.114, 12.541], [2.737, 7.598, 8.049], [9.898, 2.016, 5.74], [8.473, 2.969, 21.804], [9.947, 9.968, 23.189], [5.332, 8.117, 14.311], [9.948, 2.968, 23.189], [2.109, 8.218, 22.086], [7.107, 8.331, 19.964], [0.742, 4.716, 23.557], [3.222, 6.468, 21.801], [6.042, 0.725, 17.245], [5.943, 6.47, 21.607], [8.801, 1.219, 23.618], [3.55, 4.718, 23.615], [8.471, 6.471, 21.805], [4.687, 3.292, 18.792], [6.5, 2.933, 19.42], [5.278, 9.425, 16.005], [0.742, 8.218, 23.56], [7.725, 6.428, 18.076], [5.942, 9.968, 21.608], [6.835, 9.987, 18.739], [7.102, 4.752, 19.973], [0.488, 6.412, 19.28], [0.696, 2.967, 21.601], [5.991, 1.218, 23.564], [3.225, 2.968, 21.801], [8.802, 8.22, 23.618], [4.696, 2.967, 23.191], [3.807, 0.267, 15.718], [7.36, 1.219, 22.093], [3.549, 1.219, 23.614], [1.623, 7.204, 14.745], [10.015, 8.191, 19.129], [7.361, 4.719, 22.091], [10.091, 6.372, 17.32], [6.339, 6.592, 19.487], [0.622, 9.885, 19.464], [0.693, 9.967, 21.602], [9.053, 1.713, 15.506], [0.694, 6.468, 21.602], [8.803, 4.721, 23.617], [8.801, 8.078, 17.034], [7.358, 8.219, 22.094], [2.112, 4.716, 22.086], [3.842, 7.981, 16.349], [3.311, 4.785, 18.414], [3.198, 8.178, 18.21], [2.005, 6.383, 17.935], [4.693, 9.968, 23.192], [6.643, 4.723, 16.25], [3.888, 5.1, 16.534], [1.936, 8.194, 19.945], [8.568, 4.759, 17.404], [2.11, 1.218, 22.085], [9.947, 6.468, 23.189], [9.978, 4.467, 18.993], [5.991, 4.717, 23.561], [6.753, 8.607, 17.174], [4.694, 6.467, 23.191], [5.946, 2.967, 21.607], [10.205, 0.539, 16.569], [4.648, 9.545, 18.507], [9.362, 4.549, 15.564], [3.549, 8.218, 23.613], [4.445, 6.527, 18.95], [0.742, 1.219, 23.557], [7.136, 1.137, 19.947], [9.233, 4.17, 12.728], [1.953, 1.182, 19.991], [0.802, 2.894, 19.425], [3.221, 9.968, 21.802], [8.47, 9.969, 21.805], [5.99, 8.218, 23.566], [9.718, 1.94, 10.958], [3.541, 1.198, 17.802], [1.104, 9.402, 13.861], [8.371, 7.26, 15.318], [5.017, 5.154, 14.279], [1.83, 9.769, 17.882], [10.152, 9.196, 15.877], [3.02, 2.1, 14.188], [8.693, 10.073, 17.891], [3.653, 6.777, 14.454], [1.5, 3.893, 14.939], [1.13, 0.935, 15.185], [6.974, 1.957, 15.858], [10.236, 2.991, 14.185], [6.561, 10.198, 14.492], [1.92, 4.755, 19.981], [10.478, 1.279, 18.495], [7.539, 5.68, 14.169], [0.811, 5.647, 15.757], [2.1, 3.182, 17.935]]}, "structure_after_r2SCAN": {"cell_angstrom": [10.5, 10.5, 29.0], "elements": "O O O Si O Si Si Si Si O O O Si O O Si O O Si O Si O O Si O Si O Si O Si O O O O O Si O O Si O Si O O O O O O Si O O O O O O O Si O Si Si Si Si O Si O O O O O Si O O O O Hf O Hf Hf O O O O O O O O O Hf Hf O O O Hf O Hf O O O O Hf O Hf O O O Hf O Hf Hf O O O O Hf Hf Hf O Hf Hf O Hf O O O Hf Hf Hf O O O Hf O Hf O O O O O O O O Hf O O O O Nd Nd O O O O Nd O In O O In In O O O Nd In O", "tags": "10100111100101111100001100001000111111010101001000010001111010110101010022122122122221112121112222212211211121221221111211112212122111212111122211111111111111111111", "positions_angstrom": [[3.114, 5.603, 10.063], [8.64, 5.703, 7.663], [4.388, 9.673, 8.062], [5.654, 4.928, 6.853], [6.681, 10.021, 8.962], [5.331, 0.331, 8.726], [8.332, 4.312, 11.396], [3.917, 6.745, 10.94], [1.784, 4.917, 9.39], [6.353, 4.644, 8.299], [8.553, 8.902, 7.544], [1.262, 2.423, 12.542], [1.719, 0.686, 8.644], [10.099, 10.222, 12.444], [4.967, 2.82, 15.597], [9.179, 0.471, 11.374], [4.593, 0.756, 10.129], [7.179, 2.802, 13.894], [2.967, 1.622, 6.074], [2.766, 3.223, 5.763], [8.082, 9.222, 9.042], [2.188, 3.916, 8.132], [7.71, 7.807, 9.811], [0.792, 2.525, 11.0], [8.873, 7.211, 5.515], [7.969, 4.474, 8.509], [9.904, 9.843, 5.503], [2.728, 4.519, 6.717], [7.846, 5.86, 11.679], [0.227, 0.651, 6.044], [0.451, 7.987, 6.885], [4.494, 1.259, 5.581], [7.03, 3.345, 11.414], [9.058, 10.077, 10.003], [8.768, 4.421, 9.874], [3.288, 8.815, 8.882], [1.597, 1.639, 9.925], [5.557, 6.565, 10.942], [8.563, 2.838, 6.121], [3.093, 0.263, 12.524], [8.208, 5.837, 6.092], [7.692, 0.858, 11.988], [2.876, 1.287, 7.669], [5.198, 1.734, 12.487], [8.455, 3.114, 7.735], [5.592, 3.574, 5.987], [5.454, 9.68, 12.003], [9.53, 8.482, 6.331], [0.432, 0.506, 7.66], [6.58, 5.996, 6.044], [1.726, 0.815, 5.382], [2.041, 9.753, 9.257], [4.114, 5.325, 6.978], [0.811, 6.047, 8.671], [7.326, 1.817, 5.706], [7.041, 7.167, 11.124], [7.895, 2.926, 17.693], [4.478, 0.426, 11.722], [6.324, 9.119, 13.23], [1.43, 6.865, 7.419], [6.803, 2.139, 12.482], [1.761, 5.754, 6.268], [5.284, 4.413, 15.567], [0.966, 4.065, 10.49], [8.563, 4.352, 5.436], [3.306, 6.824, 12.393], [5.712, 1.647, 7.82], [3.817, 8.217, 10.258], [5.797, 2.002, 6.249], [7.334, 8.108, 12.447], [2.737, 7.598, 8.049], [9.898, 2.016, 5.74], [8.71, 2.926, 21.638], [10.184, 9.925, 23.023], [5.407, 8.166, 14.187], [10.186, 2.925, 23.023], [2.347, 8.175, 21.92], [7.316, 8.279, 19.81], [0.98, 4.673, 23.391], [3.46, 6.425, 21.635], [6.154, 0.736, 17.16], [6.181, 6.427, 21.442], [9.039, 1.176, 23.452], [3.788, 4.675, 23.45], [8.708, 6.428, 21.639], [4.859, 3.24, 18.626], [6.676, 2.892, 19.259], [5.411, 9.431, 15.884], [0.979, 8.176, 23.394], [7.913, 6.402, 17.924], [6.18, 9.926, 21.442], [6.968, 9.949, 18.627], [7.303, 4.708, 19.801], [0.682, 6.392, 19.116], [0.933, 2.924, 21.435], [6.228, 1.175, 23.398], [3.462, 2.926, 21.635], [9.039, 8.178, 23.452], [4.934, 2.924, 23.025], [3.944, 0.275, 15.588], [7.597, 1.177, 21.927], [3.787, 1.176, 23.448], [1.773, 7.274, 14.615], [10.24, 8.198, 18.973], [7.599, 4.676, 21.925], [10.255, 6.371, 17.173], [6.529, 6.551, 19.324], [0.873, 9.851, 19.318], [0.931, 9.924, 21.436], [9.171, 1.704, 15.392], [0.931, 6.426, 21.436], [9.04, 4.678, 23.451], [8.928, 8.055, 16.848], [7.595, 8.177, 21.928], [2.349, 4.674, 21.92], [4.011, 7.965, 16.228], [3.494, 4.731, 18.218], [3.4, 8.138, 18.081], [2.183, 6.35, 17.784], [4.931, 9.925, 23.026], [6.798, 4.665, 16.136], [4.05, 5.134, 16.343], [2.15, 8.144, 19.8], [8.742, 4.728, 17.28], [2.348, 1.176, 21.919], [10.184, 6.426, 23.023], [10.198, 4.43, 18.824], [6.228, 4.675, 23.396], [6.854, 8.561, 17.069], [4.932, 6.424, 23.026], [6.183, 2.925, 21.441], [10.303, 0.52, 16.461], [4.809, 9.534, 18.411], [9.506, 4.54, 15.432], [3.786, 8.175, 23.448], [4.641, 6.46, 18.787], [0.979, 1.176, 23.391], [7.341, 1.11, 19.8], [9.292, 4.149, 12.67], [2.202, 1.162, 19.823], [1.013, 2.852, 19.26], [3.459, 9.926, 21.636], [8.708, 9.926, 21.639], [6.227, 8.175, 23.401], [9.757, 1.957, 10.949], [3.726, 1.155, 17.679], [1.229, 9.458, 13.776], [8.508, 7.25, 15.162], [5.264, 5.188, 14.133], [2.082, 9.756, 17.748], [10.318, 9.197, 15.746], [3.122, 2.077, 14.146], [8.777, 10.061, 17.683], [3.806, 6.762, 14.37], [1.651, 3.92, 14.815], [1.254, 0.958, 15.097], [7.093, 1.954, 15.758], [10.379, 2.973, 14.107], [6.719, 10.188, 14.401], [2.144, 4.7, 19.811], [10.646, 1.211, 18.401], [7.716, 5.567, 14.079], [0.938, 5.697, 15.563], [2.287, 3.111, 17.751]]}, "notes_on_the_results": {"known_limit": "Where our DFT code holds a lanthanide's 4f shell in the core, it uses pslibrary's PAW files with an added f projector. That projector was set by agreement with VASP, so a repeat in VASP isn't wholly independent. "}, "run_times": ["melt and quench of 2 cells with the learned potential PET-MAD, 64 runs (164 atoms): 2,757 to 4,960 s each on 4 vCPUs (AMD EPYC, Intel Xeon).", "r²SCAN relaxation in our DFT code, 127 runs (164 atoms): 118 to 1,465 s each on 16 vCPUs (AMD EPYC, Intel Xeon).", "HSE06 single point in our DFT code, 4 runs (164 atoms): 840 to 1,235 s each on 16 vCPUs (Intel Xeon)."]}